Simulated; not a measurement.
{"formula": "Sc5SbSe4", "space_group": "Immm", "property": "relaxed structure and formation energy", "method": {"name": "r²SCAN", "program": "dft", "known_error": "On compounds other than oxides and halides in our tests, it missed measured formation enthalpies by 0.06 eV per atom and volumes by 1.6% on average. Its competing phases and elements may have used one too. Put on one zero, their energies agreed within 0.13 meV per atom in nine of ten, but about one magnetic run in fifty ended in another state."}, "notes": ["A learned potential took the relaxation's first steps, and DFT finished it. No distortion of lower symmetry was looked for, except any that an order of spins or orbitals brings, so the crystal may be unstable against one.", "The values with spin–orbit coupling rest on a further run, with no atom moved. All the others leave it out.", "The hull is built from a list of measured and predicted phases of these elements, in the same method. Most of those were relaxed by a learned potential and then loosely by DFT, which in a few left the potential's cell as it was.", "In our tests the cohesive energies of 22 transition metals missed by 0.4 eV per atom on average, and a compound carries its elements' errors in proportion.", "The states at the Fermi level are averaged over about 0.1 eV.", "A label such as Sc1 counts that element's sites, in the structure's order.", "Our list of phases has no other structure of this formula, so none was compared."], "values": {"formation_energy_eV_per_atom": -1.655, "energy_above_hull_meV_per_atom": 44, "cohesive_energy_eV_per_atom": 4.93, "band_gap_eV": 0.0, "states_at_fermi_level_per_eV_per_atom": 0.57, "unenhanced_sommerfeld_coefficient_mJ_per_K2_per_mol_of_atoms": 1.33, "density_g_per_cm3": 5.14, "volume_Å3_per_atom": 21.4, "magnetic_order": "none", "formation_energy_with_spin_orbit_eV_per_atom": -1.654, "band_gap_with_spin_orbit_eV": 0.0, "states_at_fermi_level_with_spin_orbit_per_eV_per_atom": 0.57, "dimensions_of_bonding": 3, "is_polar": false, "nearest_neighbours_Å": {"Sc–Se": 2.72, "Sc–Sb": 2.78}, "neighbours": {"Sc1": "2 Sb at 2.78 Å and 4 Se at 2.79 Å", "Sc2": "6 Se (2 at 2.74, 2 at 2.75 and 2 at 2.78 Å) [ScSe₆ octahedron]", "Sc3": "4 Se (2 at 2.72 and 2 at 2.78 Å) and 2 Sb at 2.87 Å [ScSe₄, with angles of 92 and 175°]", "Sb": "6 Sc (2 at 2.78 and 4 at 2.87 Å) [octahedron, angles 86 to 94°]", "Se1": "6 Sc (2 at 2.75, 2 at 2.78 and 2 at 2.79 Å)", "Se2": "6 Sc (2 at 2.72, 2 at 2.74 and 2 at 2.78 Å)"}, "shortest_distances_of_other_pairs_Å": {"Sc–Sc": 3.8, "Sb–Sb": 3.92}, "lowest_mixture_of_other_formulas": [{"formula": "ScSe", "space_group": "P6_3/mmc", "share_of_atoms": 0.6, "formation_energy_eV_per_atom": -1.836, "structure_is_by_analogy": true}, {"formula": "Sc2SbSe", "space_group": "Pnma", "share_of_atoms": 0.4, "formation_energy_eV_per_atom": -1.494, "structure_is_by_analogy": true}], "energy_above_that_mixture_meV_per_atom": 44}, "structure": {"cell": {"a": 3.924, "b": 5.564, "c": 19.598}, "sites": [["Sc", "2a", 0, 0, 0], ["Sc", "4i", 0, 0, 0.1993], ["Sc", "4i", 0, 0, 0.3931], ["Sb", "2d", 0.5, 0, 0.5], ["Se", "4j", 0.5, 0, 0.101], ["Se", "4j", 0.5, 0, 0.2967]], "relaxed_in": "r²SCAN", "before_relaxation": {"source": "a calculated one from the Alexandria database", "space_group": "Immm", "cell": {"a": 3.926, "b": 5.57, "c": 19.714}, "sites": [["Sc", "2a", 0, 0, 0], ["Sc", "4i", 0, 0, 0.1988], ["Sc", "4i", 0, 0, 0.3929], ["Sb", "2d", 0.5, 0, 0.5], ["Se", "4j", 0.5, 0, 0.1008], ["Se", "4j", 0.5, 0, 0.2964]]}}, "notes_on_the_results": {"notes": ["The formation energy is relative to hcp Sc (ferromagnetic in r²SCAN, unlike the real metal; the moments lower it by about 40 meV per atom), rhombohedral Sb and trigonal Se.", "The ScSe in the mixture lies 33 meV per atom below a measured form, which is in space group Fm-3m (COD 1537916).", "No lower state came from starting with parallel spins."]}, "run_times": {"relaxation_and_ground_state": ["The learned potential PET-MAD, first guess at the structure, which DFT may not use (10 atoms): 9 s on 4 vCPUs (Intel Xeon).", "r²SCAN single point, 5 runs (10 atoms): from 10 s (200 k-points, light settings) to 21 s (400 k-points) on 4 vCPUs (AMD EPYC), summing to 74 s.", "r²SCAN relaxation (10 atoms, 240 k-points, 5 steps): 24 s on 16 vCPUs (Intel Xeon).", "r²SCAN single point with band energies (10 atoms, 240 k-points, bands at 176 k-points): 8 s on 16 vCPUs (AMD EPYC).", "r²SCAN single point with density of states (10 atoms, 144 k-points, 1,152-point k-mesh for the density of states): 10 s on 16 vCPUs (AMD EPYC).", "r²SCAN+SOC single point with density of states (10 atoms, 144 k-points, 1,152-point k-mesh for the density of states): 36 s on 16 vCPUs (AMD EPYC).", "Together these used 26 vCPU-minutes."]}}